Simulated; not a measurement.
{"formula": "VN3S2Cl2", "space_group": "P-1", "property": "electric field gradients and quadrupole couplings", "method": {"name": "r²SCAN+rVV10", "program": "dft", "known_error": "In our tests on 74 crystals, 83 quadrupole couplings of various elements lay typically 10% from the measured ones, and within 25% four times in five, though small ones can be far off."}, "notes": ["The gradients are for atoms at rest. Vzz is the tensor's principal value of largest size. A coupling is the size of eQVzz/h, for the isotope's tabulated quadrupole moment Q (Stone, IAEA, INDC(NDS)-0833, 2021). A site's number counts its element's sites in the structure's order."], "caution": "The crystal's structure or ground state is in some doubt; see the notes after the results.", "structure": {"cell": {"a": 5.635, "b": 6.852, "c": 7.698, "alpha": 95.36, "beta": 98.79, "gamma": 96.97}, "sites": [["V", "2i", 0.2362, 0.1533, 0.4793], ["N", "2i", 0.0113, 0.741, 0.928], ["N", "2i", 0.0663, 0.9232, 0.6441], ["N", "2i", 0.3426, 0.3051, 0.3365], ["S", "2i", 0.1845, 0.879, 0.8341], ["S", "2i", 0.26, 0.3641, 0.1457], ["Cl", "2i", 0.1826, 0.3814, 0.6927], ["Cl", "2i", 0.3788, 0.8718, 0.3272]], "relaxed_in": "r²SCAN+rVV10", "starting_structure": "a measured one from the Crystallography Open Database"}, "values": {"sites": {"V": {"Vzz_1e21_V_per_m2": -5.51, "asymmetry": 0.7, "isotope": "51V", "quadrupole_coupling_size_MHz": 6.93, "highest_NQR_line_MHz": 1.41}, "N1": {"Vzz_1e21_V_per_m2": -6.26, "asymmetry": 0.43, "isotope": "14N", "quadrupole_coupling_size_MHz": 3.09, "highest_NQR_line_MHz": 2.65}, "N2": {"Vzz_1e21_V_per_m2": -5.25, "asymmetry": 0.49, "isotope": "14N", "quadrupole_coupling_size_MHz": 2.59, "highest_NQR_line_MHz": 2.26}, "N3": {"Vzz_1e21_V_per_m2": -4.03, "asymmetry": 0.31, "isotope": "14N", "quadrupole_coupling_size_MHz": 1.99, "highest_NQR_line_MHz": 1.65}, "S1": {"Vzz_1e21_V_per_m2": 15.8, "asymmetry": 0.06, "isotope": "33S", "quadrupole_coupling_size_MHz": 26.6, "highest_NQR_line_MHz": 13.3}, "S2": {"Vzz_1e21_V_per_m2": 18.2, "asymmetry": 0.32, "isotope": "33S", "quadrupole_coupling_size_MHz": 30.5, "highest_NQR_line_MHz": 15.5}, "Cl1": {"Vzz_1e21_V_per_m2": 11.6, "asymmetry": 0.76, "Vzz_axis": "towards a neighbouring V", "isotope": "35Cl", "quadrupole_coupling_size_MHz": 22.9, "highest_NQR_line_MHz": 12.5}, "Cl2": {"Vzz_1e21_V_per_m2": -9.99, "asymmetry": 0.69, "Vzz_axis": "at 88° to its shortest bond (to V)", "isotope": "35Cl", "quadrupole_coupling_size_MHz": 19.7, "highest_NQR_line_MHz": 10.6}}}, "ground_state": {"method": "r²SCAN+rVV10", "program": "dft", "energy_above_hull_meV_per_atom": 322, "magnetic_order": "none"}, "notes_on_the_results": {"notes": ["By Löwdin's projections, Cl1's p orbital along the axis of Vzz holds 1.68 electrons, and the two across it 1.88 each on average; Cl2's p orbital along the axis of Vzz holds 1.93 electrons, and the two across it 1.76 each on average. These counts move charge from anions to cations, so they compare only between sites with like neighbours, and to about 0.03 electron. In our tests such counts followed large changes of a gradient, but not always those of about 10%.", "The remaining notes are on the crystal's structure and ground state.", "At its size, the gap in r²SCAN+rVV10 is typically 20 to 40% too narrow, by our tests, and can be under half the real one."]}, "run_times": {"this_property": ["r²SCAN+rVV10 single point with electric field gradients (16 atoms, 144 k-points): 16 s on 16 vCPUs (AMD EPYC).", "r²SCAN+rVV10 single point (16 atoms, 144 k-points): 19 s on 16 vCPUs (AMD EPYC).", "Together these used 9.3 vCPU-minutes."]}}